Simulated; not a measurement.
{"formula": "Ba2BiRhO6", "space_group": "Fm-3m", "property": "optical response and colour of a metal", "method": {"name": "r²SCAN", "program": "dft", "known_error": "In our tests on 21 metals, its reflectance near 633 nm missed the measured one by 4 percentage points in the median, but by 19 to 28 in copper, TiN and AuAl₂, and in an earlier test by 38 in VN."}, "notes": ["The spectrum is that of independent particles, without local fields or spin–orbit coupling. The free electrons' damping isn't calculated, but taken as 0.1 eV. The transitions between bands are smeared by 0.1 eV, and their lifetimes, which would smooth peaks and dips, are left out.", "A reflectance is a flat surface's at normal incidence, and the colour is that of its mirror reflection in daylight. They and ε are means over polarisations. The film is free-standing and has that mean ε, and the sunlight is AM1.5G. The sphere is far smaller than the wavelength, and a value for a range is a mean over photon energy.", "These are the figures of the magnetic order that is given, and can change much with that order. The plasma energy and colour can be far off if the moments are false.", "The lowest plasmon is taken as the first energy at which ε₁ rises through zero with an ε₂ under 2, or under 5 if that zero is sharp. The strongest peak of energy loss can lie far higher.", "The remaining notes are on the crystal's structure and ground state.", "Without a U, r²SCAN can turn an insulating oxide or halide with moments into a metal.", "The magnetic orders were compared without spin–orbit coupling, which is strong on Rh, and can change which is lowest.", "r²SCAN can give a metal moments that are too large, or that the real one lacks, and can choose the wrong order."], "structure": {"cell": {"a": 8.45}, "sites": [["Ba", "8c", 0.25, 0.25, 0.25], ["Bi", "4a", 0, 0, 0], ["Rh", "4b", 0.5, 0.5, 0.5], ["O", "24e", 0.2665, 0, 0]], "relaxed_in": "r²SCAN", "starting_structure": "a calculated one from the Open Quantum Materials Database"}, "values": {"unscreened_plasma_energy_of_free_electrons_eV": 1.58, "lowest_plasmon_eV": 0.9, "interband_onset_eV": null, "width_of_clear_window_above_plasmon_eV": 0.62, "reflectance_percent": {"450 nm": 38, "550 nm": 38, "633 nm": 36, "650 nm": 35}, "permittivity_at_633_nm": {"ε1": 12, "ε2": 8.6}, "interband_ε2": {"0.5 eV": 7.4, "0.75 eV": 1.6, "1 eV": 0.8, "1.25 eV": 0.48, "1.5 eV": 0.84, "2 eV": 9.2, "3 eV": 8.4, "5 eV": 2.4}, "colour_CIELAB": {"L*": 68, "a*": -2, "b*": 0, "C*": 2}, "sunlight_absorbed_by_an_opaque_piece_percent": 66, "daylight_through_a_10_nm_film_percent": 37, "absorption_of_a_small_sphere_in_water_um2_per_um3": {"400 to 700 nm": 16, "700 to 1350 nm": 1.9}, "mean_interband_ε2_from_800_to_2500_nm": 1.5}, "ground_state": {"method": "r²SCAN", "program": "dft", "energy_above_hull_meV_per_atom": 65, "magnetic_order": "ferromagnetic"}, "notes_on_the_results": {"notes": ["With the transitions between bands, the lowest plasmon lies at 0.90 eV, where the mean ε₁ rises through zero and ε₂, with the free electrons' part, is 1.3.", "Up to 8 eV, the mean ε₂ of the transitions between bands has local peaks of 11 at 2.4 eV and 3.9 at 7.3 eV. It is already over 1 at 0.3 eV, the lowest energy that is looked at, so no onset is given. But it falls under 1 higher up. Counting only energies below 5 eV, it stays there longest from 0.89 eV, and that stretch ends at 1.52 eV. It stays under 1 from the plasmon up to 1.52 eV, which is a clear window of 0.62 eV.", "Between 0.5 and 5 eV, a small sphere of it in water absorbs with its most prominent peak at 0.79 eV, where its cross-section for each volume is 45 μm² per μm³ and ε is −3.3 + 1.8i. The sphere's plasmon needs ε₁ near −3.5 and a small ε₂."]}, "run_times": {"this_property": ["r²SCAN single point with independent-particle optics (10 atoms, 1,024 k-points, 107 bands, k·p interpolation between the k-points, spin-polarised): 40 s on 4 vCPUs (AMD EPYC)."]}}